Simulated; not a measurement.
{"formula": "BaSiB2Se6", "space_group": "P1", "property": "large polarons", "method": {"name": "r²SCAN, by Fröhlich's model and Feynman's solution of it, from the band masses, the Born charges and the vibrations at Γ", "program": "dft", "known_error": "In our tests on six simple semiconductors and halides, the electrons' coupling lay within 20% of the value that follows from measurements in five (listed by Devreese, arXiv:cond-mat/0004497) and was half of it in CuCl (whose measured phonon we took from memory), and holes, edges of d or f bands and compounds of Pb, Bi or Po weren't tested."}, "notes": ["Spin–orbit coupling is left out. Where an edge is made of the levels of Se, other than s levels, it can change that carrier's mass severalfold, and the other values change with the mass.", "Masses are in electron masses, at the polar phonons' energy from each band edge, and α is the Fröhlich coupling. The model leaves out short-range forces, which can trap a carrier whatever its α.", "Here k is in the reciprocal vectors of the cell that is given.", "The remaining notes are on the crystal's structure and ground state.", "The gap in r²SCAN is typically 20 to 30% too narrow, by our tests."], "caution": "Some of these results are doubtful; see the notes after them.", "values": {"electron_frohlich_coupling": 1.48, "electron_polaron_binding_meV": 29, "electron_polaron_mass_m_e": 0.71, "hole_frohlich_coupling": null, "hole_polaron_binding_meV": null, "hole_polaron_mass_m_e": null, "mean_longitudinal_polar_phonon_meV": 19}, "structure": {"cell": {"a": 6.141, "b": 6.246, "c": 6.328, "alpha": 102.12, "beta": 98.9, "gamma": 100.71}, "sites": [["Ba", "1a", 0, 0, 0], ["Si", "1a", 0.4552, 0.2033, 0.5976], ["B", "1a", 0.1884, 0.609, 0.4348], ["B", "1a", 0.6118, 0.468, 0.195], ["Se", "1a", 0.1268, 0.3177, 0.5481], ["Se", "1a", 0.3087, 0.5653, 0.1497], ["Se", "1a", 0.3971, 0.8675, 0.696], ["Se", "1a", 0.5681, 0.1563, 0.2666], ["Se", "1a", 0.7277, 0.4254, 0.895], ["Se", "1a", 0.8834, 0.7137, 0.3986]], "relaxed_in": "r²SCAN", "starting_structure": "a guess, made by putting other elements into another crystal's structure, and relaxing or resizing it with learned potentials"}, "ground_state": {"method": "r²SCAN", "program": "dft", "energy_above_hull_meV_per_atom": 10, "magnetic_order": "none"}, "notes_on_the_results": {"notes": ["ε∞ is 6.35 and ε₀ is 11.0, and 1/ε∞ − 1/ε₀, as a mean over directions, is 0.0666. The longitudinal polar modes that screen most lie between 9 and 70 meV. One mean stands for them only roughly.", "Electrons, at the zone-boundary point k = (0, 0.5, −0.5): the conductivity mass is 0.52, and α uses ⟨√m⟩² = 0.59. Summed over the polar modes, α is 1.48, and with a mean phonon of 19 meV the length √(ħ/2mω) is 18.5 Å. The polaron is bound by 28.7 meV, and its mass is 0.71. With the band's anisotropy, the coupling is taken to add to the polaron's mass as α = 1.71 would in a round band. By direction and band, the masses run from about 0.28 to 1.3 or more, so one mass stands for them only roughly. Another valley at the zone-boundary point k = (0.5, 0, −0.5), 0.05 eV further from the gap, is left out.", "Holes, at a point near k = (−0.3, 0.07, 0.27): the conductivity mass is 0.92, and α uses ⟨√m⟩² = 1.2. Summed over the polar modes, α is 2.12, and with a mean phonon of 19 meV the length √(ħ/2mω) is 12.8 Å. The polaron is bound by 41.6 meV, and its mass is 1.6. With the band's anisotropy, the coupling is taken to add to the polaron's mass as α = 2.84 would in a round band. By direction and band, the masses run from about 0.41 to 4.2 or more, so one mass stands for them only roughly. None of these numbers for the holes counts as a value, since in r²SCAN another valley at a point near k = (0.28, 0.24, 0.25), or a flat stretch of the band, lies within 0.05 eV of their edge, and the model leaves that out."]}, "run_times": {"this_property": ["r²SCAN DFPT Γ-point phonons, permittivity and Born charges with their ground state (10 atoms, 96 k-points, further k-points of its own for the field's response): 90 s on 16 vCPUs (Intel Xeon).", "r²SCAN single point with band energies, 2 runs (10 atoms, 48 k-points): 12 s (bands at 393 k-points) and 19 s (bands at 189 k-points) on 16 vCPUs.", "r²SCAN single point with band energies, 6 runs (10 atoms, 48 k-points): from 12 s (bands at 1 k-point) to 30 s (bands at 37 k-points) on 4 vCPUs (Intel Xeon), summing to 2.2 min.", "Together these used 41 vCPU-minutes."]}}